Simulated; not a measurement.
{"formula": "C11H18CdO10", "space_group": "P-1", "property": "band gap", "method": {"name": "HSE06, without phonons or spin–orbit coupling, but for the values that name the coupling", "program": "dft", "known_error": "In our tests on crystals other than halides to which it gave 4 to 6 eV, HSE06 missed 14 measured band gaps by 0.4 eV on average, nearly always too narrow, and 28 edges of absorption by as much, either way."}, "notes": ["Coordinates of k are in the reciprocal axes of the conventional cell."], "values": {"band_gap_eV": 4.93, "gap_type": "indirect", "valence_top_at": "zone-boundary point k = (0.5, 0, 0)", "conduction_bottom_at": "zone-boundary point k = (0, 0.5, 0)", "least_direct_gap_eV": 4.97, "least_direct_gap_at": "zone-boundary point k = (0, 0.5, 0)", "band_gap_with_spin_orbit_eV": 4.93}, "structure": {"cell": {"a": 7.279, "b": 8.58, "c": 11.464, "alpha": 86.57, "beta": 86.63, "gamma": 88.56}, "sites": [["Cd", "2i", 0.2523, 0.2492, 0.4831], ["H", "2i", 0.0797, 0.715, 0.6478], ["H", "2i", 0.0483, 0.8935, 0.6134], ["H", "2i", 0.0301, 0.8144, 0.131], ["H", "2i", 0.0906, 0.3306, 0.1688], ["H", "2i", 0.1313, 0.5897, 0.9769], ["H", "2i", 0.2194, 0.5558, 0.5464], ["H", "2i", 0.2064, 0.4642, 0.7208], ["H", "2i", 0.1356, 0.5796, 0.4225], ["H", "2i", 0.2242, 0.8432, 0.2147], ["H", "2i", 0.2405, 0.9075, 0.0018], ["H", "2i", 0.2709, 0.5702, 0.0976], ["H", "2i", 0.2765, 0.8641, 0.7986], ["H", "2i", 0.3577, 0.5996, 0.7077], ["H", "2i", 0.3727, 0.5829, 0.953], ["H", "2i", 0.42, 0.3471, 0.8435], ["H", "2i", 0.4171, 0.661, 0.4179], ["H", "2i", 0.4733, 0.8309, 0.8832], ["H", "2i", 0.4693, 0.8329, 0.3709], ["C", "2i", 0.0343, 0.1757, 0.687], ["C", "2i", 0.0793, 0.8762, 0.2038], ["C", "2i", 0.1544, 0.1123, 0.0934], ["C", "2i", 0.1584, 0.2743, 0.0953], ["C", "2i", 0.2435, 0.0332, 0.0025], ["C", "2i", 0.2532, 0.3612, 1.0056], ["C", "2i", 0.2581, 0.5354, 0.0084], ["C", "2i", 0.3369, 0.122, 0.913], ["C", "2i", 0.3424, 0.2843, 0.9142], ["C", "2i", 0.4192, 0.8978, 0.8078], ["C", "2i", 0.4649, 0.1431, 0.2999], ["O", "2i", 0.0219, 0.7875, 0.5913], ["O", "2i", 0.0343, 0.3203, 0.6593], ["O", "2i", 0.0582, 0.0397, 0.1853], ["O", "2i", 0.1253, 0.0769, 0.6293], ["O", "2i", 0.2279, 0.5739, 0.7014], ["O", "2i", 0.2362, 0.5275, 0.4644], ["O", "2i", 0.3891, 0.0397, 0.3665], ["O", "2i", 0.4293, 0.06, 0.82], ["O", "2i", 0.4482, 0.2878, 0.3175], ["O", "2i", 0.4802, 0.2722, 0.6098]], "relaxed_in": "r²SCAN+rVV10", "starting_structure": "a measured one from the Crystallography Open Database"}, "ground_state": {"method": "r²SCAN+rVV10", "program": "dft", "energy_above_hull_meV_per_atom": 139, "band_gap_eV": 4.07, "magnetic_order": "none"}, "notes_on_the_results": {"notes": ["Spin–orbit coupling doesn't change the gap in r²SCAN on this structure, and so is taken not to change HSE06's.", "The remaining notes are on the crystal's structure and ground state.", "Its volume ends 6% smaller than in the measured structure from which it began. The calculation leaves out thermal and zero-point expansion."]}, "run_times": {"this_property": ["HSE06 single point with band energies (80 atoms, 12 k-points, bands at 6 k-points): 37 s on 32 vCPUs (AMD EPYC).", "r²SCAN single point, 2 runs (80 atoms): 11 s (18 k-points) and 31 s (60 k-points) on 16 vCPUs (AMD EPYC).", "r²SCAN single point with band energies, 2 runs (80 atoms, 18 k-points): 34 s (bands at 46 k-points) and 52 s (bands at 84 k-points) on 16 vCPUs (AMD EPYC).", "r²SCAN+SOC single point with band energies (80 atoms, 18 k-points, with a search for the band edges over many further k-points): 38 s on 16 vCPUs (AMD EPYC).", "Together these used 64 vCPU-minutes.", "Of these, the runs added for a study of the band edges with spin–orbit coupling (methods run: r²SCAN, r²SCAN+SOC) used 44 vCPU-minutes.", "A calculation may also rest on runs that weren't added for it."]}}